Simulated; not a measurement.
{"formula": "YMnSi", "space_group": "P4/nmm", "property": "magnetocrystalline anisotropy and orbital moments", "method": {"name": "r²SCAN with spin–orbit coupling, in the projected form, by second variation, summed by tetrahedra", "program": "dft", "known_error": "On 20 ferromagnetic metals in our tests, given their measured structures and orders, it had the measured easy direction for 16 and the anisotropy constant within a factor of two for 10, but another order can reverse its sign. r²SCAN has no unique form for spins that can tilt. On 60 random magnets with small cells, in the DFT code but with smearing, older PAW data and coarser k-meshes, the spin–orbit part in its multicollinear form, which we trust less, differed from the projected form's by a median of 21%, and had the other sign for 6. In the projected form, second variation came within 10% of self-consistent runs for 56 of the 58 of those that had both."}, "notes": ["These values belong to the calculated collinear order, which may well not be the real one, and another order would have others.", "In the calculated order, spins are opposed in all of the Mn–Mn pairs at 2.85 Å and in none at 4.02 Å. The real crystal's pattern can be another.", "The anisotropy is for 0 K, and includes the dipolar energy. We haven't tested the orbital moments against measurements.", "The remaining notes are on the crystal's structure and ground state.", "r²SCAN can give a metal moments that are too large, or that the real one lacks, and can choose the wrong order.", "r²SCAN's large moments on Mn made several metals' volumes over 5% too large in our tests."], "values": {"anisotropy_constant_MJ_per_m3": 0.28, "anisotropy_energy_meV_per_magnetic_atom": 0.1, "easy_axis": "c", "direction_is_clear_of_the_k_point_error": true, "orbital_moments_μB": {"spins along c": {"Mn": 0.008}, "spins along a": {"Mn": 0.012}}}, "structure": {"origin_choice": 2, "cell": {"a": 4.025, "c": 7.155}, "sites": [["Y", "2c", 0.25, 0.25, 0.3459], ["Mn", "2a", 0.75, 0.25, 0], ["Si", "2c", 0.25, 0.25, 0.78]], "relaxed_in": "r²SCAN", "starting_structure": "a calculated one from the Materials Project"}, "ground_state": {"method": "r²SCAN", "program": "dft", "energy_above_hull_meV_per_atom": 0, "magnetic_order": "antiferromagnetic"}, "notes_on_the_results": {"notes": ["Spin–orbit coupling is added to the collinear state by second variation. In r²SCAN the spin moments within atomic spheres are Mn ±3.60 μB.", "The easy axis is c. Spins at right angles to it, along a, cost 0.101 meV per magnetic atom more, so K = 0.278 MJ/m³, to within about 0.028 from the k-points and how they are summed.", "In meV per magnetic atom, the energy along a less that along c is made of +0.046 from spin–orbit coupling in second variation with smearing, −0.013 from removing the smearing and +0.068 from the dipolar fields between the atoms (without a sample's shape). Half the change in each element's spin–orbit energy is Y +0.028, Mn +0.016, Si +0.000. That splits what two elements cause together equally between them, and would add up to the first part if second order were exact.", "Orbital moments are means over a site's atoms, projected on orthogonalised (Löwdin) atomic orbitals, in second variation, and positive where parallel to the atom's spin.", "The dipolar part is summed over the spin density of the run without spin–orbit coupling. It leaves out each atom's field on itself, taking an atom to be all the points that lie nearest to it. With touching spheres as the atoms, it would be +0.067 meV per magnetic atom, in place of +0.068.", "In its projected form, r²SCAN sees the spin density only along the direction that is being tested, so a tilt of the spins away from that direction has no exchange field.", "The finest k-mesh has 3,456 points. The directions' energies are summed on it by tetrahedra, which have no smearing but converge more slowly with the k-mesh. The density, the spin and orbital moments and the elements' shares have a Gaussian smearing of 0.1 eV. The PAW data and the cutoff, of 528 eV, are the defaults of the DFT code."]}, "run_times": {"this_property": ["r²SCAN single point (6 atoms, 432 k-points, spin-polarised): 16 s on 4 vCPUs (Intel Xeon).", "NumPy and SciPy, dipolar sum over the spin density: 3 s on 4 vCPUs (Intel Xeon).", "r²SCAN single point with force-theorem magnetic anisotropy, continued from the converged state (6 atoms, 432 k-points, 3,456-point k-mesh for the non-self-consistent bands, spin-polarised): 2.1 min on 4 vCPUs (Intel Xeon).", "Together these used 9.7 vCPU-minutes."]}}